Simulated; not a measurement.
{"formula": "LaYTe3", "space_group": "Cmcm", "property": "large polarons", "method": {"name": "r²SCAN+rVV10, by Fröhlich's model and Feynman's solution of it, from the band masses, the Born charges and the vibrations at Γ, with the response to a field in r²SCAN", "program": "dft", "known_error": "In our tests on six simple semiconductors and halides, the electrons' coupling lay within 20% of the value that follows from measurements in five (listed by Devreese, arXiv:cond-mat/0004497) and was half of it in CuCl (whose measured phonon we took from memory), and holes, edges of d or f bands and compounds of Pb, Bi or Po weren't tested."}, "notes": ["Spin–orbit coupling is left out. Where an edge is made of the levels of Te, other than s levels, it can change that carrier's mass severalfold, and the other values change with the mass.", "Masses are in electron masses, at the polar phonons' energy from each band edge, and α is the Fröhlich coupling. The model leaves out short-range forces, which can trap a carrier whatever its α.", "Here k is in the reciprocal vectors of the cell that is given.", "The remaining notes are on the crystal's structure and ground state.", "With spin–orbit coupling a gap in r²SCAN+rVV10 is usually too narrow, so it needn't be nearer the real one than the gap without."], "caution": "Some of these results are doubtful; see the notes after them.", "structure": {"cell": {"a": 4.362, "b": 14.216, "c": 10.85}, "sites": [["La", "4c", 0, 0.25, 0.25], ["Y", "4a", 0, 0, 0], ["Te", "4c", 0, 0.9134, 0.25], ["Te", "8f", 0, 0.3549, 0.562]], "relaxed_in": "r²SCAN+rVV10", "starting_structure": "a calculated one from the Alexandria database"}, "values": {"electron_frohlich_coupling": 1.1, "electron_polaron_binding_meV": 22, "electron_polaron_mass_m_e": 0.71, "hole_frohlich_coupling": 0.952, "hole_polaron_binding_meV": 20, "hole_polaron_mass_m_e": 0.51, "mean_longitudinal_polar_phonon_meV": 20}, "ground_state": {"method": "r²SCAN+rVV10", "program": "dft", "energy_above_hull_meV_per_atom": 5, "magnetic_order": "none"}, "notes_on_the_results": {"notes": ["ε∞ is 9.39 and ε₀ is 18.9, and 1/ε∞ − 1/ε₀, as a mean over directions, is 0.0534. The longitudinal polar modes that screen most lie between 13 and 26 meV.", "Electrons, at the zone-boundary point k = (0, 1, 0): the conductivity mass is 0.58, and α uses ⟨√m⟩² = 0.61. Summed over the polar modes, α is 1.10, and with a mean phonon of 20 meV the length √(ħ/2mω) is 17.7 Å. The polaron is bound by 22.4 meV, and its mass is 0.71.", "Holes, at Γ: the conductivity mass is 0.41, and α uses ⟨√m⟩² = 0.47. Summed over the polar modes, α is 0.95, and with a mean phonon of 20 meV the length √(ħ/2mω) is 19.9 Å. The polaron is bound by 19.7 meV, and its mass is 0.51. With the band's anisotropy, the coupling is taken to add to the polaron's mass as α = 1.14 would in a round band. By direction and band, the masses run from about 0.21 to 0.86 or more, so one mass stands for them only roughly.", "With so narrow a calculated gap, ε∞ and a light band's mass can be far off, and the polarons' values with them.", "Spin–orbit coupling more than halves the gap in r²SCAN+rVV10, so these values, which leave it out, may be far off.", "The remaining notes are on the crystal's structure and ground state.", "In r²SCAN+rVV10, a gap as narrow as this crystal's is often half the real one, or less."]}, "run_times": {"this_property": ["r²SCAN+rVV10 finite-difference Γ-point phonons with their ground state (10 atoms, 108 k-points): 1.9 min on 16 vCPUs (AMD EPYC).", "r²SCAN DFPT permittivity and Born charges with their ground state (10 atoms, 108 k-points, further k-points of its own for the field's response): 87 s on 16 vCPUs (AMD EPYC).", "r²SCAN+rVV10 single point with band energies, 2 runs (10 atoms, 80 k-points, bands at 56 k-points): 11 to 16 s each on 16 vCPUs (AMD EPYC).", "Together these used 60 vCPU-minutes."]}}